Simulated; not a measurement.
{"formula": "YPS", "space_group": "Pnma", "property": "phonon spectrum", "method": {"name": "harmonic phonons by finite displacements in r²SCAN", "program": "The DFT code for the forces and phonopy 4.13 for the interpolation, with our own scripts for the force constants and sums", "known_error": "In our tests of r²SCAN on insulators without moments, the highest optical frequency at Γ, without any longitudinal shift, was typically 1.3% from the measured one (91 crystals) and the entropy at 298 K 1.2% (62), with nine in ten within about 6 and 4%, but one soft polar mode was 30% too low."}, "notes": ["The force constants are from frozen waves at 8 distinct wavevectors, on a superlattice that is at least 10 Å across.", "The LO–TO splitting is from Born charges and ε∞ found by perturbation theory with r²SCAN.", "The sums over the modes are given whether or not the crystal survives to each temperature, and leave out anharmonicity and thermal expansion.", "An instability between the calculated wavevectors could be missed, as could a weak one to a uniform strain.", "The Debye temperature is that of a Debye spectrum with the same mean frequency, and can lie far from the usual one, which rests on the sound waves.", "The dispersion's lines are in the reciprocal axes of the conventional cell, and run from Γ up to the wave that doubles the primitive cell. A point with * is interpolated, which is least sure for the lowest branches, and can make a real mode imaginary. At ζ = 0 the longitudinal modes have their shift for that direction.", "Wavevectors q are in the reciprocal axes of the conventional cell."], "values": {"has_imaginary_modes": false, "highest_frequency_cm-1": 425, "optical_frequencies_at_gamma_cm-1": [54, 55, 68, 69, 94, 95, 107, 108, 110, 111, 113, 114, 115, 124, 128, 131, 137, 138, 143, 143, 151, 152, 153, 154, 159, 159, 176, 222, 224, 224, 225, 227, 233, 234, 240, 242, 242, 242, 246, 250, 250, 250, 251, 252, 253, 258, 261, 262, 263, 265, 270, 270, 273, 275, 288, 288, 290, 301, 303, 307, 308, 363, 363, 393, 393, 400, 400, 420, 420], "frequencies_at_zone_boundary_cm-1": {"q = (0, 0, 1/2)": [32, 32, 32, 32, 61, 61, 85, 85, 85, 85, 109, 109, 111, 111, 115, 115, 130, 130, 137, 137, 146, 146, 146, 146, 157, 157, 157, 157, 160, 160, 224, 224, 226, 226, 233, 233, 241, 241, 241, 241, 248, 248, 250, 250, 251, 251, 255, 255, 263, 263, 264, 264, 269, 269, 273, 273, 288, 288, 290, 290, 302, 302, 308, 308, 363, 363, 393, 393, 400, 400, 420, 420], "q = (1/2, 0, 0)": [82, 82, 85, 85, 104, 104, 111, 111, 112, 112, 118, 118, 131, 131, 135, 135, 140, 140, 147, 147, 160, 160, 172, 172, 174, 174, 181, 181, 199, 199, 212, 212, 223, 223, 226, 226, 230, 230, 230, 230, 240, 240, 243, 243, 250, 250, 257, 257, 263, 263, 267, 267, 277, 277, 279, 279, 297, 297, 298, 298, 302, 302, 308, 308, 365, 365, 391, 391, 413, 413, 424, 424], "q = (1/2, 0, 1/2)": [82, 82, 87, 87, 97, 97, 113, 113, 117, 117, 120, 120, 132, 132, 133, 133, 136, 136, 146, 146, 162, 162, 172, 172, 177, 177, 179, 179, 199, 199, 213, 213, 222, 222, 227, 227, 230, 230, 232, 232, 234, 234, 248, 248, 249, 249, 258, 258, 262, 262, 266, 266, 278, 278, 278, 278, 298, 298, 298, 298, 302, 302, 308, 308, 365, 365, 391, 391, 413, 413, 424, 424], "q = (0, 1/2, 0)": [84, 84, 101, 101, 109, 109, 110, 110, 114, 114, 116, 116, 133, 133, 133, 133, 146, 146, 148, 148, 169, 169, 174, 174, 177, 177, 178, 178, 208, 208, 208, 208, 218, 218, 222, 222, 224, 224, 231, 231, 234, 234, 237, 237, 247, 247, 252, 252, 260, 260, 268, 268, 275, 275, 289, 289, 296, 296, 298, 298, 300, 300, 311, 311, 400, 400, 400, 400, 413, 413, 413, 413], "q = (0, 1/2, 1/2)": [92, 92, 93, 93, 104, 104, 108, 108, 117, 117, 123, 123, 131, 131, 135, 135, 144, 144, 147, 147, 173, 173, 174, 174, 176, 176, 177, 177, 208, 208, 209, 209, 219, 219, 219, 219, 225, 225, 227, 227, 232, 232, 243, 243, 247, 247, 255, 255, 257, 257, 267, 267, 276, 276, 289, 289, 296, 296, 297, 297, 301, 301, 310, 310, 400, 400, 400, 400, 413, 413, 413, 413], "q = (1/2, 1/2, 1/2)": [108, 108, 108, 108, 122, 122, 122, 122, 128, 128, 128, 128, 133, 133, 133, 133, 173, 173, 173, 173, 192, 192, 192, 192, 205, 205, 205, 205, 211, 211, 211, 211, 220, 220, 220, 220, 229, 229, 229, 229, 240, 240, 240, 240, 246, 246, 246, 246, 264, 264, 264, 264, 269, 269, 269, 269, 304, 304, 304, 304, 321, 321, 321, 321, 397, 397, 397, 397, 421, 421, 421, 421], "q = (1/2, 1/2, 0)": [109, 109, 109, 109, 121, 121, 121, 121, 128, 128, 128, 128, 133, 133, 133, 133, 173, 173, 173, 173, 193, 193, 193, 193, 203, 203, 203, 203, 213, 213, 213, 213, 220, 220, 220, 220, 231, 231, 231, 231, 238, 238, 238, 238, 245, 245, 245, 245, 264, 264, 264, 264, 269, 269, 269, 269, 304, 304, 304, 304, 321, 321, 321, 321, 397, 397, 397, 397, 421, 421, 421, 421]}, "dispersion_cm-1": {"(ζ, 0, 0)": {"ζ = 0": [0, 0, 0, 54, 55, 68, 69, 94, 95, 107, 110, 110, 111, 113, 114, 115, 124, 131, 131, 137, 138, 143, 143, 151, 152, 153, 155, 159, 159, 176, 222, 224, 224, 227, 233, 234, 240, 241, 242, 242, 245, 246, 250, 250, 250, 251, 252, 253, 258, 261, 262, 265, 269, 270, 270, 275, 288, 288, 290, 301, 303, 303, 307, 308, 363, 363, 393, 393, 400, 400, 420, 420], "ζ = 1/4*": [48, 51, 77, 79, 88, 91, 94, 104, 108, 112, 113, 115, 120, 123, 128, 133, 133, 135, 143, 143, 146, 152, 153, 160, 166, 169, 170, 171, 171, 176, 213, 217, 224, 225, 227, 230, 233, 233, 234, 238, 244, 244, 249, 249, 250, 251, 252, 256, 260, 262, 263, 265, 265, 272, 279, 285, 290, 291, 294, 302, 304, 305, 307, 308, 365, 365, 392, 392, 406, 406, 422, 422], "ζ = 1/2": [82, 82, 85, 85, 104, 104, 111, 111, 112, 112, 118, 118, 131, 131, 135, 135, 140, 140, 147, 147, 160, 160, 172, 172, 174, 174, 181, 181, 199, 199, 212, 212, 223, 223, 226, 226, 230, 230, 230, 230, 240, 240, 243, 243, 250, 250, 257, 257, 263, 263, 267, 267, 277, 277, 279, 279, 297, 297, 298, 298, 302, 302, 308, 308, 365, 365, 391, 391, 413, 413, 424, 424]}, "(0, ζ, 0)": {"ζ = 0": [0, 0, 0, 54, 55, 68, 69, 94, 95, 108, 110, 111, 113, 114, 115, 117, 124, 128, 131, 137, 138, 143, 143, 151, 152, 153, 154, 159, 159, 176, 222, 224, 224, 225, 227, 233, 234, 240, 241, 242, 242, 246, 250, 250, 251, 252, 253, 258, 261, 262, 263, 265, 270, 270, 273, 275, 288, 288, 290, 294, 301, 303, 307, 312, 363, 363, 393, 393, 400, 400, 420, 420], "ζ = 1/4*": [48, 57, 77, 87, 90, 99, 102, 103, 112, 112, 112, 116, 119, 127, 130, 132, 136, 138, 139, 141, 145, 150, 153, 153, 163, 168, 169, 173, 176, 178, 214, 217, 220, 224, 225, 226, 230, 233, 233, 234, 240, 245, 245, 245, 245, 251, 253, 253, 253, 263, 269, 272, 272, 272, 275, 278, 291, 296, 298, 299, 300, 305, 308, 312, 378, 379, 397, 397, 405, 405, 420, 420], "ζ = 1/2": [84, 84, 101, 101, 109, 109, 110, 110, 114, 114, 116, 116, 133, 133, 133, 133, 146, 146, 148, 148, 169, 169, 174, 174, 177, 177, 178, 178, 208, 208, 208, 208, 218, 218, 222, 222, 224, 224, 231, 231, 234, 234, 237, 237, 247, 247, 252, 252, 260, 260, 268, 268, 275, 275, 289, 289, 296, 296, 298, 298, 300, 300, 311, 311, 400, 400, 400, 400, 413, 413, 413, 413]}, "(0, 0, ζ)": {"ζ = 0": [0, 0, 0, 54, 55, 68, 69, 94, 95, 107, 108, 110, 111, 113, 114, 115, 124, 128, 131, 137, 138, 143, 143, 151, 152, 153, 154, 159, 160, 176, 224, 224, 225, 227, 233, 234, 240, 240, 241, 242, 246, 250, 250, 250, 251, 252, 253, 255, 261, 262, 263, 265, 270, 270, 273, 275, 288, 288, 290, 290, 301, 303, 307, 308, 363, 363, 393, 393, 400, 400, 420, 420], "ζ = 1/4*": [16, 16, 31, 46, 46, 75, 76, 88, 92, 93, 108, 110, 110, 113, 115, 115, 128, 131, 137, 138, 140, 144, 144, 149, 150, 155, 156, 159, 159, 171, 224, 224, 225, 227, 233, 234, 240, 240, 241, 241, 246, 250, 250, 250, 251, 251, 254, 256, 262, 262, 264, 264, 270, 270, 272, 274, 288, 288, 290, 290, 301, 303, 307, 308, 363, 363, 393, 393, 400, 400, 420, 420], "ζ = 1/2": [32, 32, 32, 32, 61, 61, 85, 85, 85, 85, 109, 109, 111, 111, 115, 115, 130, 130, 137, 137, 146, 146, 146, 146, 157, 157, 157, 157, 160, 160, 224, 224, 226, 226, 233, 233, 241, 241, 241, 241, 248, 248, 250, 250, 251, 251, 255, 255, 263, 263, 264, 264, 269, 269, 273, 273, 288, 288, 290, 290, 302, 302, 308, 308, 363, 363, 393, 393, 400, 400, 420, 420]}}, "density_of_states": {"bin_width_cm-1": 25, "percent_of_modes": [0, 0, 1, 4, 11, 10, 7, 7, 8, 15, 12, 7, 7, 0, 1, 4, 6]}, "mean_frequency_cm-1": 224, "mean_frequency_by_element_cm-1": {"Y": 151, "P": 268, "S": 252}, "debye_temperature_of_the_mean_frequency_K": 429, "widest_gap_cm-1": 41, "branch_groups": [{"branches": 64, "range_cm-1": [0, 322], "kinetic_energy_percent": {"S": 37, "Y": 37, "P": 25}}, {"branches": 8, "range_cm-1": [363, 425], "kinetic_energy_percent": {"P": 100}}], "zero_point_energy_meV_per_atom": 41.6, "vibrational_free_energy_meV_per_atom": {"50 K": 41, "100 K": 39, "200 K": 26, "298 K": 3, "600 K": -109, "1000 K": -315}, "vibrational_entropy_J_per_K_mol_atoms": {"50 K": 1.5, "100 K": 6.9, "200 K": 18.2, "298 K": 26.7, "600 K": 43.1, "1000 K": 55.6}, "isochoric_heat_capacity_J_per_K_mol_atoms": {"50 K": 4.0, "100 K": 12.1, "200 K": 19.9, "298 K": 22.4, "600 K": 24.3, "1000 K": 24.7}, "isochoric_specific_heat_at_298_K_J_per_g_K": 0.442, "mean_on_site_force_constant_N_per_m": {"Y": 134, "P": 152, "S": 125}, "rms_displacement_along_one_axis_at_298_K_Å": {"Y": 0.074, "P": 0.083, "S": 0.075}, "rms_displacement_along_one_axis_at_0_K_Å": {"Y": 0.038, "P": 0.05, "S": 0.048}, "rms_displacement_by_axis_at_298_K_Å": {"Y": {"a": 0.071, "b": 0.07, "c": 0.082}, "P": {"a": 0.084, "b": 0.082, "c": 0.081}, "S": {"a": 0.074, "b": 0.072, "c": 0.08}}}, "structure": {"cell": {"a": 5.378, "b": 5.335, "c": 16.744}, "sites": [["Y", "4c", 0.0124, 0.25, 0.147], ["Y", "4c", 0.4855, 0.25, 0.8619], ["P", "8d", 0.2043, 0.5386, 0.9972], ["S", "4c", 0.0089, 0.25, 0.3162], ["S", "4c", 0.4867, 0.25, 0.6888]], "relaxed_in": "r²SCAN", "starting_structure": "a calculated one from the Materials Project"}, "ground_state": {"method": "r²SCAN", "program": "dft", "energy_above_hull_meV_per_atom": 0, "magnetic_order": "none"}, "notes_on_the_results": {"notes": ["The optical frequencies at Γ are without the shift of the longitudinal modes, which takes none above the highest.", "The zone's boundary is listed only where a wave doubles the cell. The softest mode there has 61% of its kinetic energy on Y, 21% on S and 18% on P, and moves the atoms mostly along b.", "The remaining notes are on the crystal's structure and ground state.", "At its size, the gap in r²SCAN is typically 20 to 40% too narrow, by our tests, and can be under half the real one."]}, "run_times": {"this_property": ["r²SCAN single point, 94 runs: from 30 s (24 atoms, 128 k-points) to 2.1 min (48 atoms, 64 k-points) on 16 vCPUs, summing to 1.9 h.", "r²SCAN DFPT permittivity and Born charges with their ground state (24 atoms, 100 k-points, 243-point k-mesh for the density and further k-points of its own for the field's response): 5.3 min on 16 vCPUs (AMD EPYC).", "phonopy, phonon spectrum and thermal properties from given force constants (24 atoms): 4 s on 4 vCPUs (AMD EPYC).", "phonopy, phonon density of states from given force constants (24 atoms): 2 s on 4 vCPUs (AMD EPYC).", "phonopy, phonon dispersion from given force constants (24 atoms): 2 s on 4 vCPUs (AMD EPYC).", "Together these used 32 vCPU-hours."]}}